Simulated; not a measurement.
{"series": "C at the asymmetric 22° boundary (10 -9 -1 7)/(5 -11 6 7) of Ru (hcp)", "what_changes": "the coverage", "about": "These values are gathered from the members' own records, and the series may have further members that aren't given here. A pair of members is compared in the methods that have both. The methods disagree on it if two put it in opposite orders, each by more than any stated margin, and it's otherwise too close to tell if one is within that margin. Signs are counted likewise. A percentage is null where the mean size is within the margin. Agreement between methods doesn't show that they're right.", "quantities": [{"quantity": "the added specific resistance at 300 K, in fΩ m²", "methods_and_checks": ["Plane-wave DFT, of one flat boundary in a small repeat, which r²SCAN relaxed from learned potentials' proposals. Clean, it has about 0.66 fΩ m² in r²SCAN. A resistance is from the Landauer transmission, and leaves out the perfect crystals' ballistic one. We found no usable measurement of what a known amount of an impurity adds to a boundary's resistance. On elemental metals' clean boundaries this method missed its lab check, as in earlier studies, since real polycrystals resisted up to several times as much. These energies haven't been compared with measurements."], "members": [{"member": "1.69 per nm²", "note": "The host has changed its form, which the added resistance includes. With the guests taken out again, r²SCAN relaxes it to 0.03 eV a repeat above the clean form, where it has 0.641 fΩ m² against the clean form's 0.662.", "r²SCAN": -0.019, "PBEsol": -0.021, "LAK": -0.019}, {"member": "3.37 per nm²", "r²SCAN": -0.011, "PBEsol": -0.011, "LAK": -0.013}, {"member": "6.75 per nm²", "r²SCAN": 0.093, "PBEsol": 0.092, "LAK": 0.093}], "agreement": {"margin": 0.01, "all methods": {"on_each_member's_sign": {"agree": 3, "disagree": 0}, "on_each_pair's_order": {"agree": 2, "disagree": 0, "too_close_to_tell": 1}}, "PBEsol against r²SCAN": {"on_each_member's_sign": {"agree": 3, "disagree": 0}, "on_each_pair's_order": {"agree": 2, "disagree": 0, "too_close_to_tell": 1}, "mean_difference": -0.001, "mean_absolute_difference_as_percent_of_the_mean_size": 2.4, "mean_absolute_difference_in_changes_between_members_as_percent_of_their_mean_size": 1.8}, "LAK against r²SCAN": {"on_each_member's_sign": {"agree": 3, "disagree": 0}, "on_each_pair's_order": {"agree": 2, "disagree": 0, "too_close_to_tell": 1}, "mean_difference": -0.000667, "mean_absolute_difference_as_percent_of_the_mean_size": 1.6, "mean_absolute_difference_in_changes_between_members_as_percent_of_their_mean_size": 1.8}}}, {"quantity": "the segregation energy from the bulk, in eV for each guest, which favours the boundary if negative", "methods_and_checks": ["Plane-wave DFT, of one flat boundary in a small repeat, which r²SCAN relaxed from learned potentials' proposals. Clean, it has about 0.66 fΩ m² in r²SCAN. A resistance is from the Landauer transmission, and leaves out the perfect crystals' ballistic one. We found no usable measurement of what a known amount of an impurity adds to a boundary's resistance. On elemental metals' clean boundaries this method missed its lab check, as in earlier studies, since real polycrystals resisted up to several times as much. These energies haven't been compared with measurements."], "members": [{"member": "1.69 per nm²", "note": "The host has changed its form, which the added resistance includes. With the guests taken out again, r²SCAN relaxes it to 0.03 eV a repeat above the clean form, where it has 0.641 fΩ m² against the clean form's 0.662.", "r²SCAN": -1.7, "PBEsol": -1.78, "RPBE": -1.49}, {"member": "3.37 per nm²", "r²SCAN": -1.61, "PBEsol": -1.67, "RPBE": -1.4}, {"member": "6.75 per nm²", "r²SCAN": -1.34, "PBEsol": -1.37, "RPBE": -1.17}], "agreement": {"margin": 0.1, "all methods": {"on_each_member's_sign": {"agree": 3, "disagree": 0}, "on_each_pair's_order": {"agree": 2, "disagree": 0, "too_close_to_tell": 1}}, "PBEsol against r²SCAN": {"on_each_member's_sign": {"agree": 3, "disagree": 0}, "on_each_pair's_order": {"agree": 2, "disagree": 0, "too_close_to_tell": 1}, "mean_difference": -0.0567, "mean_absolute_difference_as_percent_of_the_mean_size": 3.7, "mean_absolute_difference_in_changes_between_members_as_percent_of_their_mean_size": 13.9}, "RPBE against r²SCAN": {"on_each_member's_sign": {"agree": 3, "disagree": 0}, "on_each_pair's_order": {"agree": 2, "disagree": 0, "too_close_to_tell": 1}, "mean_difference": 0.197, "mean_absolute_difference_as_percent_of_the_mean_size": 12.7, "mean_absolute_difference_in_changes_between_members_as_percent_of_their_mean_size": 11.1}}}]}